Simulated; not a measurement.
{"formula": "V2RhPd8", "space_group": "C2/m", "property": "magnetic ground state among collinear orders", "method": {"name": "r²SCAN", "program": "dft", "known_error": "On metals of V to Ni other than oxides and halides in our tests, it told rightly whether a magnet has a net moment or is an antiferromagnet in 82 of 96, made strong magnets' net moments 14% too large on average, and gave moments to 13 of 22 that have no magnetic order. Its competing phases and elements may have used any of our builds. Put on one zero, their energies agreed within 0.13 meV per atom in nine of ten, but about one magnetic run in fifty ended in another state."}, "notes": ["The moments are spins alone, and a site's is that within a sphere whose radius is about 0.4 of its atom's shortest bond.", "A label such as Pd1 counts that element's sites, in the structure's order.", "The polarisation is averaged over about 0.1 eV.", "Moments that are too large can reverse the polarisation's sign, as they do in iron.", "In our tests r²SCAN made most magnetic metals' net moments too large, a few by over half. A weak moment can be several times too large, and even a large one may not be real."], "caution": "Some of these results are doubtful; see the notes after them.", "structure": {"cell": {"a": 13.866, "b": 3.903, "c": 6.168, "beta": 106.42}, "sites": [["V", "4i", 0.2759, 0, 0.3558], ["Rh", "2a", 0, 0, 0], ["Pd", "4i", 0.0977, 0, 0.4555], ["Pd", "4i", 0.1812, 0, 0.9134], ["Pd", "4i", 0.357, 0, 0.8008], ["Pd", "4i", 0.4531, 0, 0.2699]], "relaxed_in": "r²SCAN", "starting_structure": "a calculated one from the Alexandria database"}, "values": {"magnetic_order": "ferrimagnetic", "kind_of_order_is_decided_in_this_method": true, "net_moment_μB_per_formula_unit": 2.58, "magnetisation_T": 0.19, "site_moments_μB": {"V": 1.56, "Rh": -0.59, "Pd1": -0.04, "Pd2": -0.08, "Pd4": -0.1}, "spin_polarisation_at_fermi_level_percent": 42, "list_of_orders": [{"order": "the ground state's order (spins opposed in none of the V–V pairs at 2.87 Å, all of the Rh–V pairs at 3.84 Å, none of the Rh–Rh pairs at 3.90 Å and none of the V–V pairs at 4.67 Å)", "energy_meV_per_magnetic_atom": 0}, {"order": "spins opposed in none of the V–V pairs at 2.87 Å and all at 4.67 Å (0.1 μB on Rh)", "energy_meV_per_magnetic_atom": 25}, {"order": "spins opposed in half of the V–V pairs at 2.87 Å and half at 4.67 Å (0.1 μB on Rh)", "energy_meV_per_magnetic_atom": 60}, {"order": "spins opposed in all of the V–V pairs at 2.87 Å, none of the Rh–V pairs at 3.84 Å, none of the Rh–Rh pairs at 3.90 Å and all of the V–V pairs at 4.67 Å", "energy_meV_per_magnetic_atom": 87}]}, "ground_state": {"method": "r²SCAN", "program": "dft", "energy_above_hull_meV_per_atom": 81}, "notes_on_the_results": {"notes": ["By their coarse meshes of k-points, the list's energies can be several meV off.", "This is the lowest state found from 12 collinear starts. The list's distances and energies, per V, are from rougher runs with fewer k-points, on the structure relaxed from parallel spins. Some spins of a parallel start turned over by themselves, so there is no relaxed parallel state to compare with. The list leaves out further states, from +60 up."]}}